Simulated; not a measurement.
{"material": "amorphous SiO₂/largely crystalline HfO₂ with an oxide layer of 75% Pr and 25% Zr", "family": "dipole layers between amorphous silica and largely crystalline hafnia", "design": {"dopant": "Zr", "codopant": "Pr", "share": 75}, "added_cations_1e14_per_cm2": {"Pr": 5.44, "Zr": 1.81}, "method": "Learned potentials made this structure. NEP89 quenched the two films, and PET-MAD relaxed them, and then, with every mass set to 25 u, melted the middle of the stack at 5000 K, held it at 3200 K for 4.5 ps, cooled it to 1400 K in 9 ps and then to 100 K, and relaxed it. r²SCAN in our DFT code at 500 eV (PAW, Γ point, dipole correction) then relaxed it for up to 12 steps, towards 0.12 eV/Å. Atoms tagged 0 stayed where the potentials put them, and those tagged 2 moved as one body. The undoped stacks' and crystalline oxides' values were calculated beforehand in our DFT code, with the same PAW files. A threshold shift is the vacuum step of a blank, which is the same stack with a layer of HfO₂, less this stack's. The learned potential is poor for open 4f shells, so it melted La in place of Pr, and only the DFT relaxation tells the two apart. There Pr is trivalent, with its 4f electrons held in the core, so their levels are left out of the gap.", "check_against_measurements": "This method missed its check: for six elements, differences between mean shifts were 0.32 V off, where 0.25 was allowed and predicting no change gives 0.44. That supports a large change's direction, and not its size. The other quantities are unchecked. No measured shift was compared for Pr. No measured shift was compared for Zr.", "limits": "There is no silicon channel, gate metal or fixed charge, and the layer was put at the interface by hand. The potentials have no explicit long-range electrostatics. PET-MAD's energies favour large dipoles more than r²SCAN's do, so it probably exaggerates differences between layers. The slab's free faces can set its gap. The melt's height is fixed by an assumed volume for each oxide, which the added thickness mostly repeats.", "note": "This is one small glass. Its step scatters from glass to glass by 0.6 to 1.2 V, depending on the layer, so only the mean of many is a prediction. A state's shares are as our DFT code divides it among the atoms, and another division would give other shares.", "caution": "Some of these results are doubtful; see the notes after them.", "zero_of_the_shifts": "The blank only adds HfO₂ to HfO₂, which should shift nothing, yet its vacuum step lies 0.26 ± 0.05 V from that of the stack with no layer, for an unknown cause. So the zero of these shifts is unsure by about that much, and those from the blank were mostly more negative than the measured ones.", "threshold_shift_of_all_cells_V": {"mean": -0.411, "standard_error": 0.062, "cells": 128, "mean_from_the_stack_with_no_layer": -0.146}, "r2SCAN": {"vacuum_step_hafnia_less_silica_eV": -1.076, "slab_gap_eV": 3.882, "highest_filled_state_shares": {"O": 0.95, "Si": 0.0, "Hf": 0.04, "Pr": 0.0, "Zr": 0.0}, "lowest_empty_state_shares": {"O": 0.39, "Si": 0.0, "Hf": 0.59, "Pr": 0.01, "Zr": 0.01}, "threshold_shift_V": 0.11, "largest_force_left_eV_per_angstrom": 0.104, "dopants": {"Pr": {"effective_coordination_number": 5.63, "oxygen_bond_angstrom": 2.43, "share_of_its_oxygens_on_Si": 0.63, "share_of_its_oxygens_on_Hf": 0.47}, "Zr": {"effective_coordination_number": 5.2, "oxygen_bond_angstrom": 2.085, "share_of_its_oxygens_on_Si": 0.36, "share_of_its_oxygens_on_Hf": 0.55}}, "Si_O_Si_bridges": 39, "oxygens_on_one_Si": 18, "O_O_bonds": 0}, "HSE06_on_that_structure": {"vacuum_step_hafnia_less_silica_eV": -1.205, "slab_gap_eV": 4.925}, "structure_from_the_learned_potentials": {"cell_angstrom": [10.5, 10.5, 29.0], "elements": "O Si Si Si O O O Si O O O O O O O Si O O Si Si O O Si O O Si O O Si O Si O Si O Si O O O Si O O O O O Si Si O O O Si O O O O Si O O Si O O O O O Si O Si O Si Si Si O O O O Hf O O O Hf Hf O Hf O Hf Hf O O Hf O O O O Hf O O O O Hf Hf O O O Hf O O Hf O O O O Hf O Hf Hf O O Hf Hf Hf O O O O O O O O O Hf O O Hf Hf Hf Hf O O O O Hf O O O O O Pr Pr O O Zr O O Pr Pr O O O O O Pr O Pr O O Zr", "tags": "000101011001010100111011011100010111100000010000100101010111101011000101121212111112222212121112122222221121222112121211212212111121221211222111111111111111111111111", "positions_angstrom": [[7.743, 0.365, 5.412], [9.655, 6.299, 8.03], [7.18, 1.645, 6.287], [9.292, 6.359, 11.171], [1.966, 5.513, 5.614], [3.069, 3.914, 9.599], [10.245, 7.582, 7.245], [2.391, 9.566, 10.167], [0.161, 10.243, 12.891], [6.762, 8.245, 5.217], [7.498, 1.3, 7.865], [2.09, 0.643, 10.65], [8.402, 5.485, 7.38], [5.31, 8.141, 12.761], [0.429, 5.288, 7.952], [6.105, 5.835, 16.005], [3.124, 0.401, 6.638], [3.268, 7.054, 7.376], [9.218, 9.784, 16.593], [0.401, 8.744, 12.315], [7.848, 6.03, 11.809], [9.973, 4.476, 5.66], [3.745, 5.023, 10.567], [2.364, 5.334, 11.442], [5.882, 6.712, 7.205], [0.023, 7.311, 14.886], [7.823, 10.112, 12.536], [7.102, 10.08, 9.989], [1.796, 0.036, 7.508], [5.55, 1.588, 6.087], [4.544, 6.226, 7.963], [1.316, 8.664, 10.992], [3.195, 3.532, 8.055], [9.304, 6.628, 9.571], [1.133, 4.191, 11.534], [6.235, 4.327, 16.679], [8.898, 2.771, 13.525], [1.057, 1.199, 8.402], [6.973, 10.341, 8.414], [4.412, 6.795, 5.078], [4.245, 4.676, 7.58], [9.366, 8.758, 5.226], [4.045, 2.17, 8.163], [4.835, 4.46, 11.576], [7.913, 9.271, 5.806], [8.308, 4.665, 5.983], [7.144, 5.593, 5.179], [2.264, 9.379, 8.554], [10.324, 5.182, 11.579], [2.872, 6.86, 5.798], [5.365, 10.351, 8.056], [4.411, 6.212, 9.607], [7.734, 9.245, 7.455], [5.302, 0.233, 11.92], [6.051, 6.814, 5.593], [9.971, 1.064, 10.596], [7.751, 3.126, 5.957], [6.832, 0.305, 11.424], [9.377, 6.324, 14.428], [3.861, 9.074, 10.605], [7.25, 6.699, 16.7], [1.903, 3.441, 7.042], [9.58, 7.848, 11.902], [0.908, 4.65, 6.52], [0.959, 7.896, 13.615], [4.463, 9.343, 12.098], [0.64, 10.018, 6.537], [0.274, 8.526, 6.046], [4.538, 0.976, 7.205], [0.858, 1.576, 9.968], [1.712, 7.989, 5.408], [4.99, 1.691, 17.571], [1.299, 6.596, 15.638], [2.287, 5.796, 22.101], [8.981, 2.338, 19.926], [10.26, 2.301, 21.894], [4.59, 6.477, 16.089], [2.288, 9.297, 22.104], [5.414, 2.24, 19.532], [4.146, 5.41, 19.987], [3.702, 3.48, 19.439], [0.258, 5.631, 19.691], [3.702, 0.951, 19.971], [3.754, 9.295, 23.501], [6.418, 0.552, 22.399], [7.533, 2.303, 22.102], [5.006, 5.801, 21.917], [6.418, 7.55, 22.4], [5.277, 9.089, 18.337], [5.049, 0.549, 23.874], [6.288, 2.835, 14.58], [7.864, 4.052, 23.918], [10.449, 9.32, 19.706], [5.982, 4.182, 20.293], [5.172, 6.078, 18.518], [7.531, 9.302, 22.104], [1.118, 0.468, 20.335], [3.754, 2.295, 23.501], [9.01, 2.3, 23.482], [10.303, 7.551, 23.849], [7.862, 0.553, 23.917], [10.259, 5.8, 21.894], [3.753, 5.795, 23.499], [5.005, 9.301, 21.918], [0.867, 7.528, 20.251], [0.528, 1.448, 16.876], [2.606, 7.545, 23.918], [7.38, 2.417, 18.847], [2.606, 4.045, 23.917], [5.049, 7.547, 23.874], [1.174, 0.546, 22.382], [3.548, 8.732, 16.036], [3.812, 7.521, 17.807], [1.174, 4.045, 22.379], [10.432, 9.972, 17.702], [2.605, 0.545, 23.922], [1.512, 4.906, 16.691], [9.01, 5.799, 23.482], [2.085, 2.17, 19.666], [0.041, 2.26, 18.723], [10.304, 4.047, 23.85], [2.34, 1.662, 17.753], [10.301, 0.55, 23.85], [5.049, 4.049, 23.876], [8.935, 8.032, 19.267], [5.006, 2.302, 21.918], [6.139, 0.333, 20.244], [1.706, 0.381, 15.654], [4.192, 9.478, 19.989], [6.542, 7.752, 20.291], [2.288, 2.294, 22.104], [4.817, 2.916, 15.972], [1.173, 7.546, 22.38], [9.01, 9.3, 23.482], [7.314, 9.346, 19.23], [7.533, 5.801, 22.102], [10.349, 5.407, 17.802], [9.093, 4.401, 19.975], [7.864, 7.55, 23.916], [6.418, 4.051, 22.4], [10.259, 9.3, 21.894], [3.15, 4.002, 15.848], [1.353, 4.075, 20.298], [4.086, 1.217, 15.146], [2.764, 9.321, 18.421], [7.458, 5.904, 18.95], [6.756, 3.959, 12.555], [8.838, 0.168, 19.898], [3.207, 9.557, 13.091], [3.465, 0.108, 16.823], [7.793, 9.553, 17.254], [2.488, 5.838, 18.258], [7.569, 7.612, 13.611], [8.334, 3.179, 15.674], [0.852, 3.167, 10.26], [3.682, 7.478, 19.992], [7.38, 1.822, 11.441], [9.722, 8.622, 15.525], [0.336, 3.268, 16.087], [3.428, 7.367, 14.236], [6.358, 5.731, 14.37], [2.372, 1.222, 13.593], [1.37, 3.161, 12.751], [9.248, 0.809, 15.911], [9.203, 1.18, 12.426]]}, "structure_after_r2SCAN": {"cell_angstrom": [10.5, 10.5, 29.0], "elements": "O Si Si Si O O O Si O O O O O O O Si O O Si Si O O Si O O Si O O Si O Si O Si O Si O O O Si O O O O O Si Si O O O Si O O O O Si O O Si O O O O O Si O Si O Si Si Si O O O O Hf O O O Hf Hf O Hf O Hf Hf O O Hf O O O O Hf O O O O Hf Hf O O O Hf O O Hf O O O O Hf O Hf Hf O O Hf Hf Hf O O O O O O O O O Hf O O Hf Hf Hf Hf O O O O Hf O O O O O Pr Pr O O Zr O O Pr Pr O O O O O Pr O Pr O O Zr", "tags": "000101011001010100111011011100010111100000010000100101010111101011000101121212111112222212121112122222221121222112121211212212111121221211222111111111111111111111111", "positions_angstrom": [[7.743, 0.365, 5.412], [9.655, 6.299, 8.03], [7.18, 1.645, 6.287], [9.325, 6.356, 11.15], [1.966, 5.513, 5.614], [3.094, 3.912, 9.6], [10.245, 7.582, 7.245], [2.428, 9.552, 10.151], [0.234, 10.204, 12.845], [6.762, 8.245, 5.217], [7.498, 1.3, 7.865], [2.124, 0.634, 10.649], [8.402, 5.485, 7.38], [5.349, 8.015, 12.67], [0.429, 5.288, 7.952], [6.151, 5.733, 15.828], [3.124, 0.401, 6.638], [3.268, 7.054, 7.376], [9.269, 9.709, 16.343], [0.442, 8.713, 12.255], [7.891, 5.998, 11.774], [9.973, 4.476, 5.66], [3.786, 5.013, 10.564], [2.42, 5.321, 11.465], [5.882, 6.712, 7.205], [0.092, 7.194, 14.729], [7.858, 10.032, 12.55], [7.137, 10.055, 9.978], [1.796, 0.036, 7.508], [5.55, 1.588, 6.087], [4.544, 6.226, 7.963], [1.338, 8.634, 10.923], [3.195, 3.532, 8.055], [9.304, 6.647, 9.556], [1.173, 4.18, 11.501], [6.309, 4.242, 16.536], [8.95, 2.787, 13.46], [1.057, 1.199, 8.402], [6.973, 10.341, 8.414], [4.412, 6.795, 5.078], [4.245, 4.676, 7.58], [9.366, 8.758, 5.226], [4.045, 2.17, 8.163], [4.889, 4.433, 11.539], [7.913, 9.271, 5.806], [8.308, 4.665, 5.983], [7.144, 5.593, 5.179], [2.264, 9.379, 8.554], [10.383, 5.192, 11.511], [2.872, 6.86, 5.798], [5.365, 10.351, 8.056], [4.419, 6.214, 9.601], [7.734, 9.245, 7.455], [5.343, 0.138, 11.914], [6.051, 6.814, 5.593], [10.0, 1.087, 10.632], [7.751, 3.126, 5.957], [6.88, 0.238, 11.439], [9.475, 6.18, 14.28], [3.91, 9.043, 10.521], [7.3, 6.652, 16.456], [1.903, 3.441, 7.042], [9.594, 7.847, 11.878], [0.908, 4.65, 6.52], [1.042, 7.805, 13.488], [4.519, 9.236, 12.022], [0.64, 10.018, 6.537], [0.274, 8.526, 6.046], [4.538, 0.976, 7.205], [0.874, 1.578, 9.971], [1.712, 7.989, 5.408], [5.088, 1.578, 17.326], [1.378, 6.518, 15.496], [2.394, 5.688, 21.839], [9.075, 2.244, 19.685], [10.367, 2.193, 21.633], [4.636, 6.365, 15.872], [2.394, 9.189, 21.842], [5.529, 2.135, 19.26], [4.239, 5.299, 19.734], [3.817, 3.364, 19.179], [0.375, 5.534, 19.436], [3.813, 0.854, 19.707], [3.86, 9.188, 23.24], [6.524, 0.445, 22.138], [7.64, 2.196, 21.84], [5.112, 5.694, 21.655], [6.524, 7.443, 22.138], [5.351, 8.981, 18.109], [5.155, 0.442, 23.612], [6.35, 2.742, 14.433], [7.97, 3.945, 23.656], [10.544, 9.22, 19.448], [6.108, 4.079, 20.022], [5.245, 5.984, 18.272], [7.637, 9.194, 21.843], [1.232, 0.348, 20.075], [3.86, 2.187, 23.24], [9.117, 2.193, 23.22], [10.409, 7.443, 23.587], [7.969, 0.446, 23.655], [10.365, 5.692, 21.632], [3.859, 5.688, 23.237], [5.112, 9.193, 21.656], [0.956, 7.433, 19.996], [0.616, 1.343, 16.64], [2.712, 7.437, 23.656], [7.521, 2.306, 18.519], [2.712, 3.938, 23.655], [5.155, 7.439, 23.613], [1.28, 0.438, 22.12], [3.642, 8.639, 15.824], [3.857, 7.416, 17.579], [1.28, 3.938, 22.118], [10.49, 9.878, 17.436], [2.712, 0.438, 23.66], [1.54, 4.781, 16.48], [9.117, 5.692, 23.22], [2.191, 2.064, 19.409], [0.133, 2.141, 18.492], [10.41, 3.94, 23.588], [2.428, 1.58, 17.496], [10.407, 0.443, 23.588], [5.155, 3.942, 23.614], [9.021, 7.93, 18.987], [5.113, 2.195, 21.657], [6.25, 0.246, 19.987], [1.78, 0.269, 15.428], [4.267, 9.372, 19.741], [6.644, 7.636, 20.036], [2.395, 2.187, 21.842], [4.857, 2.835, 15.76], [1.279, 7.439, 22.118], [9.116, 9.192, 23.22], [7.404, 9.25, 18.98], [7.639, 5.693, 21.841], [10.357, 5.307, 17.57], [9.183, 4.297, 19.734], [7.97, 7.442, 23.654], [6.524, 3.944, 22.138], [10.365, 9.193, 21.633], [3.194, 3.943, 15.643], [1.455, 3.968, 20.045], [4.132, 1.167, 14.919], [2.833, 9.228, 18.192], [7.557, 5.83, 18.725], [6.861, 3.931, 12.474], [8.934, 0.056, 19.655], [3.234, 9.422, 12.978], [3.555, 0.011, 16.572], [7.84, 9.509, 17.003], [2.507, 5.706, 18.073], [7.638, 7.535, 13.607], [8.353, 3.052, 15.65], [0.89, 3.175, 10.21], [3.757, 7.368, 19.751], [7.414, 1.756, 11.463], [9.722, 8.514, 15.285], [0.362, 3.163, 15.889], [3.435, 7.236, 14.034], [6.43, 5.596, 14.211], [2.413, 1.113, 13.365], [1.402, 3.124, 12.691], [9.315, 0.719, 15.636], [9.233, 1.143, 12.47]]}, "notes_on_the_results": {"known_limit": "Where our DFT code holds a lanthanide's 4f shell in the core, it uses pslibrary's PAW files with an added f projector. That projector was set by agreement with VASP, so a repeat in VASP isn't wholly independent. "}, "run_times": ["melt and quench of 2 cells with the learned potential PET-MAD, 64 runs (165 atoms): 2,134 to 5,197 s each on 4 vCPUs (AMD EPYC, Intel Xeon).", "r²SCAN relaxation in our DFT code, 128 runs (165 atoms): 143 to 984 s each on 16 vCPUs (AMD EPYC, Intel Xeon).", "HSE06 single point in our DFT code, 4 runs (165 atoms): 661 to 1,002 s each on 16 vCPUs (AMD EPYC, Intel Xeon)."]}